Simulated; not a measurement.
{"formula": "BaSr17", "space_group": "C2/m", "property": "magnetic moments under pressure", "method": {"name": "r²SCAN, from cells of slightly less and more volume with the shape and atoms relaxed, at 0 K", "program": "dft", "known_error": "In our tests of r²SCAN on three strongly magnetic metals, the net moment's fall with pressure was within 12% of the measured one in two of them, but three times too small in YFe₂, and in 29 crystals whose d ln m/d ln V was 1 or more, another meta-GGA found no magnetic order in half, and typically differed by a factor of two in the rest."}, "caution": "The crystal's structure or ground state is in some doubt; see the notes after the results.", "values": {"log_moment_slope_with_log_volume": 0.01, "hydrostatic_bulk_modulus_GPa": 12.1}, "structure": {"cell": {"a": 7.463, "b": 12.929, "c": 21.725, "beta": 96.57}, "sites": [["Ba", "2a", 0, 0, 0], ["Sr", "2d", 0, 0.5, 0.5], ["Sr", "4g", 0, 0.3333, 0], ["Sr", "4h", 0, 0.1665, 0.5], ["Sr", "4i", 0.1109, 0, 0.3333], ["Sr", "4i", 0.2807, 0, 0.8328], ["Sr", "8j", 0.1111, 0.3333, 0.334], ["Sr", "8j", 0.2231, 0.1679, 0.1672]], "relaxed_in": "r²SCAN", "starting_structure": "a guess, made by putting other elements into another crystal's structure, and relaxing or resizing it with learned potentials"}, "ground_state": {"method": "r²SCAN", "program": "dft", "energy_above_hull_meV_per_atom": 0, "magnetic_order": "antiferromagnetic"}, "notes_on_the_results": {"notes": ["With 2% less and more volume (steps of 0.02 in ln V), and the shape and atoms relaxed, in the same magnetic order, the pressure changes by +0.25 and −0.23 GPa, which is a bulk modulus of 12.1 GPa. Each 1% of volume changes a by 0.32%, b by 0.35% and c by 0.33%, and the angles too.", "The integral of the spin density's size, which is 0.55 μB per atom, changes by −0.03% when squeezed and by −0.01% when stretched, so d ln m/d ln V is 0.01.", "The remaining notes are on the crystal's structure and ground state.", "DFT often gives a metal weak moments that the real one lacks, so this one's may not be real."]}, "run_times": {"this_property": ["r²SCAN relaxation in a fixed cell, 7 runs (36 atoms, 48 k-points, spin-polarised): from 8.4 min (2 steps) to 20 min (3 steps) on 16 vCPUs (Intel Xeon), summing to 96 min."]}}